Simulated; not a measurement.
{"formula": "BaMn2As2", "space_group": "I4/mmm", "property": "the band gap in LAK, TASK, mTASK or HLE17, semilocal stand-ins for a hybrid", "method": {"name": "a meta-GGA made for gaps, starting from the crystal as relaxed in r²SCAN", "program": "VASP 6.6.1", "settings": {"functional": "TASK"}, "run_in": "TASK", "in_general": "Each meta-GGA is self-consistent on the ground state's structure and magnetic order, without spin–orbit coupling. Against measured gaps, our mean signed errors for s–p semiconductors and for insulators over 4.5 eV were: TASK +0.1 and −0.5 eV, mTASK +0.4 and +0.5, LAK −0.2 and −2.4, HLE17 −0.3 and −1.7, and r²SCAN −0.6 and −2.5. All were low for oxides with empty d shells, and TASK averaged −0.7 in oxides and fluorides. VASP gives the levels, and our own scripts find the band edges. Any check in GPAW calls Libxc through a wrapper of our own for LAK and HLE17, and makes some of its PAW files afresh."}, "structure": {"cell": {"a": 4.162, "c": 13.491}, "sites": [["Ba", "2a", 0, 0, 0], ["Mn", "4d", 0, 0.5, 0.25], ["As", "4e", 0, 0, 0.3593]], "relaxed_in": "r²SCAN", "starting_structure": "a calculated one from the Materials Project"}, "values": {"band_gap_in_TASK_in_eV": 1.07, "excess_of_the_least_direct_gap_over_the_band_gap_in_TASK_in_eV": 0.31}, "notes_on_the_results": {"notes": ["Band gap in TASK, by VASP, on the structure and in the magnetic order that r²SCAN gave: 1.07 eV, indirect, from Γ to the zone-boundary point k = (0, 0, 1). The least direct gap is 1.38 eV, at the zone-boundary point k = (0, 0, 1). Here k is in the reciprocal axes of the conventional cell.", "Band gap in r²SCAN itself, by our DFT code in the ground state: 0.59 eV, indirect, from Γ to a point near k = (0, 0, 0.65).", "Moments within atomic spheres in TASK: Mn 4.17 μB (r²SCAN has 3.94)."]}, "run_times": {"this_calculation": ["VASP, TASK ground state and band-edge search, including its r²SCAN start (5 atoms, 147 k-points, spin-polarised): 3.3 min on 16 vCPUs (AMD EPYC)."]}}